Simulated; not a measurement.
{"step": "AlH2* → AlH* + H*", "face": "D0₂₃-ZrAl₃(110)", "about": "Part of a network of reactions for the thermal atomic layer deposition of ZrAl3 on itself. The slab was cut from the crystal at rev-vdW-DF2's lattice (a = 4.007, c = 17.296 Å), and is 8.6 Å thick, with its lowest 57% of atoms held and Al outermost. In rev-vdW-DF2 it had the lowest surface energy of 26 endings of 5 low-index faces that aren't polar, each in its smallest cell, at chemical potentials midway between those of the film's equilibria with its two neighbouring solids. In rev-vdW-DF2's tests of this slab with Cl, CO and an adatom, a finer k-mesh than the energies' moved an energy of adsorption by up to 0.03 eV (1.9%), a wider cell (where the site was the same) by 0.01 eV (0.7%), and more held layers by 0.05 eV (3.6%), where the percentages are of those energies' mean size. The film is taken to be this form of the crystal, though it may grow in another, or be amorphous.", "method": "Plane-wave PAW DFT in our DFT code. rev-vdW-DF2 made the structures and vibrations, from starts that learned potentials proposed, and r²SCAN+rVV10, optB88-vdW and RPBE are single points on those structures. optB88-vdW is close kin to rev-vdW-DF2, so their agreement shows little, and RPBE has no dispersion, so it binds large fragments too weakly. A star marks what is adsorbed. Each fragment is alone in its cell on a clean face, where a film that grows is crowded and rough. Energies are electronic, with no zero-point energy unless they say so. The slab is Al66Zr18, with its lowest 48 atoms held, in a cell of 1.47 nm² by 25 Å, with a dipole correction. Its k-mesh is 2×2 shifted for structures and 3×3 shifted for energies, which are extrapolated from a Gaussian smearing of 0.2 eV. Each energy had a search for lower electronic states. rev-vdW-DF2's also tested for a magnet, and the other methods have spin only where it found one. Wavenumbers are with the slab held still, so by the reduced mass the stretch of a bond to one of its atoms is too low, by up to about half where that atom is much the lighter. Reactants and products are each at their lowest found, and apart, from runs that aren't among those timed here. Atoms count as bonded within 1.22 times the sum of their covalent radii plus 0.1 Å, and hollows of different stacking aren't told apart.", "search": "The learned potential PET-MAD began 18 scans and 40 guesses with the bonds half made, and refined the lowest, which it also tried at 24 other places. Another learned potential climbed from 32 copies of the lowest tops. DFT tried 3 of the lowest paths, and a lower one may exist. Moves between sites and conformers are taken to be faster than the step. One calculator jumped between all these structures, which is the likely cause of any warning on its trajectory's energy.", "known_errors": ["Against 15 barriers of small molecules on Ru, Rh, Ir and NiAl, derived from measurements (three are those of functionals that match molecular beams, one of them RPBE), the mean absolute error was 0.41 eV (46% of the mean size) in rev-vdW-DF2, 0.50 (55%) in r²SCAN+rVV10, 0.35 (39%) in optB88-vdW and 0.16 (18%) in RPBE. On average rev-vdW-DF2 put the 7 from the gas 0.56 eV (77%) too low, the 5 splittings on the surface 0.29 eV (31%) too low and the 3 recombinations 0.28 eV (22%) too high. In rev-vdW-DF2, 29 differences between them of over 0.2 eV (0.87 on average) were 58% off, and 86% had the right sign. So rev-vdW-DF2 missed our pass mark (0.2 eV and 25%, with differences under 50% off and 85% right in sign). RPBE met it. Trends between faces are barely tested. No measured case had a halogen, a precursor or a large ligand, or was on Mo or a silicide.", "In all 26 whole reactions that were checked against tabulated enthalpies (of metal halides, carbonyls and RuO₄), all four methods put the way from the gaseous precursor to the film too far uphill, by a mean 1.6 to 1.9 eV a molecule (47% to 57% of the mean size). Their spread doesn't show this error, and how it's shared among the steps is unknown.", "A random 162 steps were searched again on PET-MAD alone, about three times as hard and from another seed. In rev-vdW-DF2 its top was over 0.1 eV lower (about 14% of a typical barrier) in 24, and that much higher in 11. Only 10 of the lower ones were converged saddles that lead to the products, and those were at most 0.5 eV lower.", "As a test of the program alone, VASP made r²SCAN+rVV10 single points on the same structures for 1099 steps of smaller fragments without spin. Its barriers differed from our DFT code's by a mean 0.004 eV (0.6% of their mean size), and by at most 0.03."], "outcome": "The top is a saddle that was converged on DFT's forces, with a negative curvature along its mode. DFT relaxations from its two sides gave the structures before and after it. Those could stop at 0.05 eV/Å, so either may be a shelf and no true minimum.", "top_above_the_reactants_eV": {"rev-vdW-DF2": 0.26, "r²SCAN+rVV10": 0.31, "optB88-vdW": 0.27, "RPBE": 0.27, "range": "0.05 eV, 18% of their mean size (0.05 eV without RPBE)"}, "reaction_energy_eV": {"rev-vdW-DF2": 0.02, "r²SCAN+rVV10": -0.04, "optB88-vdW": 0.05, "RPBE": 0.0, "range": "0.09 eV, of values near zero (0.09 eV without RPBE)", "signs": "differ"}, "rates": {"about": "By transition-state theory, at kT/h over the highest in free energy of the top and the two sides, with no tunnelling, diffusion or count of equivalent paths. Where two fragments meet, a constant is per site, and is to be multiplied by both coverages. The adsorbate's atoms vibrate harmonically on a rigid slab, with imaginary modes and those under 50 cm⁻¹ raised to that, which understates the entropy of what is loosely bound.", "°C": [200, 300, 400], "forward": {"rev-vdW-DF2_zero_point_change_to_the_top_eV": -0.06, "rev-vdW-DF2_prefactor_over_the_top_at_300_°C_per_s": "2.1e+13", "log10_rate_constant_per_s": {"rev-vdW-DF2": [11.1, 11.6, 11.9], "r²SCAN+rVV10": [10.6, 11.1, 11.5], "optB88-vdW": [10.9, 11.4, 11.7], "RPBE": [11.0, 11.5, 11.8], "range": [0.5, 0.5, 0.4], "range_without_RPBE": [0.5, 0.5, 0.4]}}, "backward": {"rev-vdW-DF2_zero_point_change_to_the_top_eV": -0.03, "rev-vdW-DF2_prefactor_over_the_top_at_300_°C_per_s": "1.9e+13", "log10_rate_constant_per_s": {"rev-vdW-DF2": [11.0, 11.4, 11.8], "r²SCAN+rVV10": [9.9, 10.5, 11.0], "optB88-vdW": [11.1, 11.6, 11.9], "RPBE": [10.7, 11.2, 11.6], "range": [1.2, 1.1, 0.9], "range_without_RPBE": [1.2, 1.1, 0.9]}}}, "in_rev-vdW-DF2": {"apart": {"AlH2*": "Al to 3 Al and 1 Zr; H to 1 Al", "AlH*": "Al to 5 Al", "H*": "H to 2 Al"}, "along_the_path": {"before": {"eV_against_the_top_on_the_structures_mesh": -0.26, "parting_Al1–H2_Å": 1.85, "bonded": "Al to 3 Al and 1 Zr; H to 1 Al"}, "top": {"eV_against_the_top_on_the_structures_mesh": 0.0, "parting_Al1–H2_Å": 3.15, "bonded": "Al to 4 Al and 1 Zr; H to 1 Al"}, "after": {"eV_against_the_top_on_the_structures_mesh": -0.14, "parting_Al1–H2_Å": 3.77, "bonded": "Al to 4 Al and 1 Zr; H to 2 Al"}}, "at_the_top": {"bonds_to_the_slab_Å": {"Al1–Zr(s)": [2.69], "Al1–Al(s)": [2.91, 2.93, 2.93, 2.98], "H2–Al(s)": [1.65]}, "own_bonds_Å": {"Al1–H3": 1.59}, "bader_charge_e": -0.86, "bader_charges_e": {"Al1": 0.55, "H2": -0.71, "H3": -0.69}, "work_function_eV": {"clean": 4.21, "with_it": 4.39}, "d_band_centre_of_the_bonded_atoms_when_clean_eV": 1.24, "largest_move_of_a_slab_atom_Å": 0.16, "wavenumbers_cm-1": "306i 62 148 267 364 392 430 1586 1849", "structure_Å": "Al1 0.00 0.00 1.18; H2 3.13 0.12 1.51; H3 -0.18 0.08 2.76; Zr(s) 0.17 -0.08 -1.50; Al(s) 2.64 -0.62 0.12; Al(s) 0.68 -2.62 0.04; Al(s) -2.48 0.48 -0.31; Al(s) -0.43 2.56 -0.29"}}, "run_times": ["a search for a fragment's poses with the learned potential PET-MAD (87 atoms): 122 s on 16 vCPUs (Intel Xeon).", "a search for a step's saddles with the learned potential PET-MAD (87 atoms): 588 s on 16 vCPUs (AMD EPYC).", "rev-vdW-DF2 search for a saddle and its ends in our DFT code, with the learned potential PET-MAD choosing the steps (87 atoms): 958 s on 16 vCPUs (Intel Xeon).", "rev-vdW-DF2 relaxation of a slab in our DFT code (84 atoms): 34 s on 16 vCPUs (Intel Xeon).", "rev-vdW-DF2 single point on a slab in our DFT code, with a search for lower electronic states, 3 runs (84 to 87 atoms): 63 to 381 s each on 16 vCPUs (AMD EPYC, Intel Xeon).", "r²SCAN+rVV10 single point on a slab in our DFT code, with a search for lower electronic states, 2 runs (84 to 87 atoms): 99 to 355 s each on 16 vCPUs (AMD EPYC, Intel Xeon).", "optB88-vdW single point on a slab in our DFT code, with a search for lower electronic states, 2 runs (84 to 87 atoms): 56 to 111 s each on 16 vCPUs (AMD EPYC, Intel Xeon).", "RPBE single point on a slab in our DFT code, with a search for lower electronic states, 2 runs (84 to 87 atoms): 31 to 54 s each on 16 vCPUs (AMD EPYC, Intel Xeon).", "searches for saddles and their ends with a learned potential, and not DFT (87 atoms): 21 s on one shared H100.", "rev-vdW-DF2 force constants of an adsorbate by finite differences in our DFT code (87 atoms): 182 s on 16 vCPUs (Intel Xeon)."]}